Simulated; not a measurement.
{"subject": "Diffusion of one Cu adatom on one layer of pseudomorphic Ti on Ta(110)", "series": ["Adatoms on one layer of pseudomorphic Ti on Ta(110), in which the adatom changes", "Cu adatoms on Ta(110), with a pseudomorphic cap beneath them, in which the cap changes"], "substrate": "The cell has Ta₄₈Ti₁₆ and one adatom, in 11.37 × 11.37 Å at 109°, and is 22.4 Å high. It was cut from the bcc crystal (a = 3.281 Å in PBEsol), with close-packed rows along x, and its lowest 32 atoms are held. The added element's arrangement is a chosen model, begun on the sites that continue the metal's own stacking, and wasn't compared with others, such as mixed, clustered or misfitted ones. In PBEsol the slab's moments of over 0.3 μB are all parallel. The clean slab was relaxed in each semilocal method, also from one random shake, which found nothing lower by over 0.02 eV. No other reconstruction was tried, whatever the real face does.", "method": {"PBEsol": "Plane-wave PAW in the DFT code, with a cutoff of 420 eV (the middle of a smooth one), 3 × 3 k-points centred on Γ, Gaussian smearing of 0.15 eV extrapolated to zero, and a dipole correction. Spin is collinear, with a free moment. Each site and saddle is converged to 0.03 eV/Å on DFT's own forces, and each saddle's DFT curvature along its path is negative or nearly zero, unless a doubt says otherwise. Forces had an SCF tolerance of 1e-6 eV an atom, which is looser than the default. Each energy had the default, and the program's search for lower electronic states. In a magnetic slab that search keeps the order of the slab's moments.", "r²SCAN+rVV10": "Converged in the same way at its own lattice constant (+0.4%), with a cutoff of 450 eV. Its points began at PBEsol's, and it had no search of its own for other sites or paths.", "RPBE": "Converged in the same way at its own lattice constant (+1.8%), with a cutoff of 420 eV. Its points began at PBEsol's, and it had no search of its own for other sites or paths.", "search": "The learned potential PET-MAD-S v1.6.0, corrected to this case's 11 PBEsol points, proposed the structures. From 6 unlike places it found 1 site and traced 2 paths between sites, and 1 exchange with one surface atom, of which DFT followed the lowest if it came within about 0.6 eV of the hops. Every energy here is DFT's, but which sites a saddle joins, and the stability of each point in other directions, rest on that corrected potential. An exchange that DFT didn't follow can still end far below the adatom's lowest site.", "left_out": "The energies have no zero-point or thermal part, and no spin–orbit coupling. The cell is neutral, and the surface has no defects but those named."}, "known_errors": ["No measurement on a strained, capped, alloyed or partly covered metal was compared. Against 87 measured barriers on flat faces, mostly of metals, r²SCAN+rVV10's median error is 26% (0.08 eV), more often too high than too low, which misses our mark of 20%. Between cases that share an adatom or a substrate and differ by over 0.1 eV, it has the right order in 169 of 186 pairs, with a mean error of 47% of the mean difference. The measurements have errors too, and those of different laboratories sometimes differ severalfold. On the 67 that all three have, the median errors are 25% in r²SCAN+rVV10, 26% in PBEsol and 19% in RPBE.", "Against 26 measured adsorption energies of metal atoms, nearly all on metals, r²SCAN+rVV10's median error is 26% (0.53 eV; always guessing the measured median gives 15%), and it binds too strongly in 21. That misses our mark of 10%.", "A harder search from other starts, begun on another potential, was made for 24 random cases of this sort. It changed none of 31 barriers by over 0.03 eV, and 2 more had a value in only one of the searches. Rearranged structures are only met by chance, and it met one over 0.1 eV below the usual search's lowest in 1 of those cases. In one its lowest site was 1.6 eV (20%) higher.", "In 15 random cases on flat metals, two more layers with a finer k-mesh and more vacuum changed barriers by a mean of 0.01 eV (2% of their mean size) and at most 0.03 eV, and adsorption energies by a mean of 0.04 eV (1% or less of their mean size) and at most 0.14 eV. In 1 case the larger cell gave no barrier. In one more the two cells' lowest sites were unlike structures, 2.8 eV apart.", "In 11 random cases on flat metals, a wider cell changed barriers by a mean of 0.01 eV (3% of their mean size) and at most 0.07 eV, and adsorption energies by a mean of 0.04 eV (1% of their mean size) and at most 0.11 eV. In one more the two cells' lowest sites were unlike structures, 1.1 eV apart."], "meanings": "An adsorption energy is from the clean slab and the free atom, and is negative where the atom binds. A barrier for hopping is the highest saddle on the lowest route that was found from the adatom's lowest site to a copy of it, less that site's energy. A structure counts as rearranged, and not as a site, if an atom of the slab has left its place, or if the adatom lies over 2 Å below where it would touch the slab from above (by covalent radii).", "energies_eV": {"barrier for hopping, in the easiest direction": {"PBEsol": 0.213, "r²SCAN+rVV10": 0.274, "RPBE": 0.219}, "adsorption energy": {"PBEsol": -3.821, "r²SCAN+rVV10": -3.697, "RPBE": -3.03}}, "agreement_between_methods": ["The barrier for hopping spans 0.061 eV among these 3 methods, or 26% of their mean size.", "The adsorption energy spans 0.791 eV among these 3 methods, or 22% of their mean size.", "They agree on the sign of each energy that more than one of them gives."], "rates_per_second": {"about": "At 25, 100, 250 and 400 °C, for crossing one copy of that saddle from the site that its barrier counts from, by transition-state theory with no tunnelling or recrossing. Every method takes PBEsol's prefactors, which treat the adatom alone, on a held slab, as a quantum harmonic oscillator. The prefactors haven't been checked against measurements, and an error of 0.1 eV in a barrier changes a rate 49-fold at 25 °C and 5.6-fold at 400 °C.", "hopping, in the easiest direction": {"prefactor": "1.7e12, 1.7e12, 1.7e12, 1.7e12 (from vibrations of 1.8, 3.2 and 4.6 THz at the site, and 3.2 and 5.0 THz across the saddle)", "PBEsol": "4.2e8, 2.2e9, 1.5e10, 4.3e10", "r²SCAN+rVV10": "3.9e7, 3.3e8, 3.8e9, 1.5e10", "RPBE": "3.3e8, 1.8e9, 1.3e10, 3.8e10", "fastest_over_slowest": "11, 6.7, 3.9, 2.9"}}, "routes_in_PBEsol": {"barrier for hopping, in the easiest direction": "Routes of this height span the whole plane. On the corrected potential one of them has 1 move, of 2.8 Å, and advances by (-2.8, 0.0) Å."}, "sites_and_saddles_in_PBEsol": {"lowest site": {"place": "a long bridge (the lattice's own site)", "nearest_neighbours_A": "2 Ti at 2.52, 2 Ti at 2.77", "height_over_the_clean_slab's_outermost_atom_A": 1.78, "most_displaced_atom_of_the_slab": "Ti, by 0.17 Å", "adatom's_Bader_charge_e": -0.73, "adatom's_Hirshfeld_moment_muB_along_the_top_layer's": 0.06, "change_in_the_work_function_eV": 0.09, "atoms_around_the_adatom_A": "Cu 0.00 0.00 0.00; Ti 1.02 1.44 -1.80; Ti -1.02 -1.44 -1.80; Ti 1.76 -1.25 -1.73; Ti -1.76 1.25 -1.73; Ta 0.00 0.00 -3.91"}, "saddle of the hop": {"energy_over_the_lowest_site_eV": 0.213, "place": "a short bridge", "nearest_neighbours_A": "2 Ti at 2.44", "height_over_the_clean_slab's_outermost_atom_A": 1.89, "most_displaced_atom_of_the_slab": "Ti, by 0.26 Å", "adatom's_Bader_charge_e": -0.72, "adatom's_Hirshfeld_moment_muB_along_the_top_layer's": 0.05, "change_in_the_work_function_eV": 0.06, "adatom's_rough_share_of_the_motion_along_the_path": 0.96, "atoms_around_the_adatom_A": "Cu 0.00 0.00 0.00; Ti 1.47 -0.11 -1.94; Ti -1.47 0.12 -1.94; Ti -0.43 -2.45 -1.77; Ti 0.43 2.45 -1.77; Ti 2.40 -2.77 -1.86; Ti -2.40 2.77 -1.86"}}, "clean_surface": {"work_function_eV": {"PBEsol": 4.09, "r²SCAN+rVV10": 3.98, "RPBE": 3.82}, "top_layer's_d_band_centre_from_the_Fermi_level_eV": {"PBEsol": {"Ti": 1.25}}, "largest_Hirshfeld_moment_of_an_atom_muB": {"PBEsol": 0.93, "r²SCAN+rVV10": 1.57, "RPBE": 1.26}}, "free_atom": {"moment_muB": {"PBEsol": 1.0, "r²SCAN+rVV10": 1.0, "RPBE": 1.0}}, "run_times": ["r²SCAN+rVV10 relaxation of a bulk metal in the DFT code (1 atoms): 12 s on 8 vCPUs (AMD EPYC).", "r²SCAN+rVV10 relaxation of a clean slab (64 atoms): 2,351 s on 16 vCPUs (AMD EPYC).", "PBEsol relaxation of a bulk metal in the DFT code (1 atoms): 8 s on 8 vCPUs (AMD EPYC).", "PBEsol relaxation of a clean slab, 2 runs (64 atoms): 83 to 678 s each on 16 vCPUs (AMD EPYC).", "search for sites and paths on the learned potential PET-MAD-S v1.6.0 (65 atoms): 323 s on 8 vCPUs (AMD EPYC).", "PBEsol single points that steer the search in the DFT code, 3 runs (65 atoms): 187 to 459 s each on 16 vCPUs (AMD EPYC, Intel Xeon).", "search for sites and paths on the learned potential PET-MAD-S v1.6.0, corrected to the DFT points so far, 2 runs (65 atoms): 116 to 313 s each on 8 vCPUs (AMD EPYC, Intel Xeon).", "PBEsol points that settle a minimum, and its search for lower states, in the DFT code (65 atoms): 1,333 s on 16 vCPUs (Intel Xeon).", "PBEsol points that settle a saddle, and its search for lower states, in the DFT code (65 atoms): 928 s on 16 vCPUs (Intel Xeon).", "PBEsol single point of a clean slab, with the search for lower states, in the DFT code (64 atoms): 711 s on 16 vCPUs (AMD EPYC).", "PBEsol states of a free atom in the DFT code (1 atoms): 11 s on 8 vCPUs (AMD EPYC).", "PBEsol single points for the adatom's vibrations in the DFT code, 2 runs (65 atoms): 537 to 783 s each on 16 vCPUs (AMD EPYC).", "r²SCAN+rVV10 single point of a clean slab, with the search for lower states, in the DFT code (64 atoms): 1,164 s on 16 vCPUs (Intel Xeon).", "r²SCAN+rVV10 states of a free atom in the DFT code (1 atoms): 31 s on 8 vCPUs (AMD EPYC).", "r²SCAN+rVV10 points that settle a minimum, and its search for lower states, in the DFT code (65 atoms): 2,209 s on 16 vCPUs (Intel Xeon).", "r²SCAN+rVV10 points that settle a saddle, and its search for lower states, in the DFT code (65 atoms): 2,346 s on 16 vCPUs (AMD EPYC).", "RPBE relaxation of a bulk metal in the DFT code (1 atoms): 9 s on 8 vCPUs (AMD EPYC).", "RPBE relaxation of a clean slab, 2 runs (64 atoms): 87 to 438 s each on 16 vCPUs (AMD EPYC).", "RPBE single point of a clean slab, with the search for lower states, in the DFT code (64 atoms): 516 s on 16 vCPUs (Intel Xeon).", "RPBE states of a free atom in the DFT code (1 atoms): 11 s on 8 vCPUs (AMD EPYC).", "RPBE points that settle a minimum, and its search for lower states, in the DFT code (65 atoms): 986 s on 16 vCPUs (Intel Xeon).", "RPBE points that settle a saddle, and its search for lower states, in the DFT code (65 atoms): 965 s on 16 vCPUs (Intel Xeon)."]}